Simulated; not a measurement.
{"formula": "UAuSi", "space_group": "P-6m2", "property": "altermagnetism and spin splitting", "method": {"name": "r²SCAN", "program": "dft", "known_error": "Its classing of a given order agreed with a second analysis for all 137 antiferromagnets in our tests, so it is as sure as the calculated order and structure."}, "notes": ["These values belong to the calculated collinear order, which may well not be the real one, and another order would have others.", "The values leave out spin–orbit coupling.", "The remaining notes are on the crystal's structure and ground state.", "A partly filled 5f shell has several states in r²SCAN, and a calculation can end in one that is up to 0.1 eV per atom above the lowest, with another gap and another ranking of the magnetic orders. In our tests, r²SCAN's volumes for metals with moments on uranium ran from 4% too small to 7% too large.", "The moments on uranium are the spins alone, without the orbital moment, which opposes the spin and is usually as large or larger. The real moments on uranium, and their order, may be quite different, and in many such metals they vanish.", "DFT can miss strong correlation in the 5f bands of uranium, so the real states at the Fermi level may be quite different.", "r²SCAN can give a metal moments that are too large, or that the real one lacks, and can choose the wrong order."], "caution": "The crystal's structure or ground state is in some doubt; see the notes after the results.", "values": {"is_altermagnet": false, "largest_spin_moment_within_a_sphere_μB": 2.53}, "structure": {"cell": {"a": 4.31, "c": 3.97}, "sites": [["U", "1a", 0, 0, 0], ["Au", "1d", "1/3", "2/3", 0.5], ["Si", "1f", "2/3", "1/3", 0.5]], "relaxed_in": "r²SCAN", "starting_structure": "a measured one from the Crystallography Open Database"}, "ground_state": {"method": "r²SCAN", "program": "dft", "energy_above_hull_meV_per_atom": 0, "magnetic_order": "antiferromagnetic"}, "notes_on_the_results": {"notes": ["In the calculated order, spins are parallel out to 3.97 Å, and opposed in 2/3 of the U–U pairs at 4.31 Å and in 2/3 at 5.86 Å. The real crystal's pattern can be another.", "It isn't an altermagnet, since a translation takes one spin's atoms to the other's, which makes the two spins' bands the same at every k-point. None of the orders that were searched is one.", "The remaining notes are on the crystal's structure and ground state.", "Its volume ends 5% larger than in the measured structure from which it began, which is beyond the usual error.", "In its magnetic order, a distortion strains the crystal by up to 0.7% and shifts atoms by up to 0.03 Å, which is averaged out in the structure that is given."]}}